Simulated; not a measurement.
{"property": "formation energy and charge levels of a defect in a 2D semiconductor or insulator", "host": "monolayer h-BN (honeycomb)", "formula": "BN", "defect": "Zr on a site of B", "symbol": "Zr_B", "series": ["Atoms on a site of B, in monolayer h-BN, with what is put in changing", "Monolayers with Zr on the site of a cation, with the host changing"], "method": "Plane-wave PAW DFT in our DFT code, on a free-standing monolayer that repeats only in its plane, with no symmetry and no vibrations. r²SCAN+rVV10 made 57 rough relaxations in a cell of 50 sites at one k-point, from different sites, remade bonds, random moves and net spins, and from the lowest neutral shapes among 120 relaxations in the learned potential PET-MAD and in another. r²SCAN+rVV10 relaxed the lowest few at each charge in the main cell of 162 sites at Γ, and HSE06, which has no dispersion here, relaxed the lowest few of those, and each charge's shape at the next. r²SCAN+rVV10 also tried HSE06's lowest. rev-vdW-DF2 relaxed only r²SCAN+rVV10's lowest, or failing that HSE06's. Each of these three functionals has its own lattice, which is held. Forces were brought under 0.025 eV/Å. The charges from −2 to +2 were tried. The screened hybrid is a single point on HSE06's structure. It is r²SCAN with a share of exact exchange that follows the sheet's calculated screening, from 18% at short range to 100% at long range. Spin–orbit coupling is only in the values that name it, which are single points with any moment along the normal. Each listed charge's lowest state in the main cell was tested by our DFT code's search for lower electronic states. A charged cell is corrected to a lone defect by our own form of the dielectric-slab correction (after Komsa and others, Phys. Rev. X 4, 031044), with r²SCAN+rVV10's static polarisabilities and the far atoms' potentials.", "lab_check_and_known_error": "This kind missed its lab check for levels, sites and ionisation energies, and passed it for the type of doping. The levels were measured by tunnelling in Mo and W dichalcogenides on substrates, while these sheets are free, and are themselves uncertain by 0.1 to 0.35 eV. With spin–orbit shifts added, HSE06's one-electron levels missed 21 measured depths by 0.30 eV on average (14% of the gap, against a mark of 10%), mostly by being shallower, and ordered 87% of clearly different pairs rightly. Its charge transition levels missed 12 by 0.29 eV (15%), the screened hybrid's by 0.27 (14%), and both ordered only 55% rightly. HSE06 had the measured type of doping in 24 of 26 cases, and the site, shape or spin in 10 of 14, some of them measured on thicker crystals, and two hosts' ionisation energies missed by 3% on average. Before doubtful measurements were set aside those were 25 of 29, 10 of 15 and, for three hosts, 6%. No formation energy was checked against a measurement. In r²SCAN+rVV10, and mostly in Mo and W dichalcogenides, a cell about twice as large moved formation energies and levels by 0.02 eV on average (under 1% of the mean energy or gap), though a shallow carrier's can move by 0.2. In that functional VASP repeated 49 formation energies to 0.02 eV on average (0.7% of their mean size), and 99 levels to under 0.01 eV (0.3% of the gap). In 59 cases from across this kind, a search with three times the starts found an HSE06 state that was over 0.1 eV lower (4% of a typical gap) at 10 of 195 charges, by up to 0.85 eV, though at none in a Mo or W dichalcogenide.", "definitions": "A defect counts as named while its guests stay near their sites and no other atom leaves its own by most of a bond. Other defects of the same atoms, such as swaps, weren't searched in full. Charge transition levels are thermodynamic, between the lowest shapes and spins found at each charge, and include the weakly screened energy of charging a sheet in vacuum. Of the band gaps, only the screened hybrid's and G₀W₀'s have that energy too, so a level just beyond another method's edge (a negative depth) can be inside a free sheet's gap. The screened hybrid's depths can be a few tenths of an eV too large, as its gap is mostly wider than G₀W₀'s and lacks spin–orbit coupling. A substrate or a dielectric would narrow the gap, and make donors and acceptors shallower. A carrier spreads over the cell if its mean weight on the outer half of the atoms is over 60% of that on all. A charge that is only such a carrier isn't counted, and a method that doesn't hold a charge has no value for its levels. A defect that is positive at mid-gap acts as a donor, and one that is negative as an acceptor, while a neutral one may still be a deep trap. There two charges are given where a level lies within 0.1 eV, and a neutral defect's spread carrier counts as given up. The screening length is 2π times the in-plane polarisability. One-electron levels are Kohn–Sham eigenvalues above that method's valence band, aligned by the far atoms with no charge correction. They're among the ten bands on either side of the last filled one, less those that spread over the cell. Without spin or spin–orbit coupling each holds two electrons. HSE06's solid reservoirs have r²SCAN+rVV10's cells, which are scaled to its own minimum unless they hold layers, chains or molecules. In a limit that is rich in one of the host's elements, the monolayer sets the other's, and no further compound is considered. A method in which the monolayer is unstable against its elements has no such limits. Heights count from the bent sheet, and nearest atoms are in Å from the defect's middle, with z along the normal. Moments are Hirshfeld's. A small v is a vacancy.", "notes": ["The bottom of this sheet's conduction band is a weakly bound state near the vacuum level, so depths from it are less sure.", "Zr_B(+1) bends or strains the whole cell, so its energy depends on the cell's size.", "Zr_B(-1) bends or strains the whole cell, so its energy depends on the cell's size.", "At the charge +2, r²SCAN+rVV10 didn't hold a further hole at the defect.", "At the charge -2, HSE06 didn't hold a further electron at the defect."], "host_values": {"lattice_constants_Å": {"HSE06": [2.495], "r²SCAN+rVV10": [2.499], "rev-vdW-DF2": [2.509]}, "bonds_in_HSE06_Å": {"B–N": [1.44]}, "band_gap_eV": {"HSE06": 5.67, "screened hybrid": 7.72, "r²SCAN+rVV10": 5.21, "rev-vdW-DF2": 4.36, "r²SCAN+rVV10 with spin–orbit coupling": 5.21, "G₀W₀ from r²SCAN, on HSE06's structure": 7.34}, "valence_band_from_the_vacuum_eV": {"HSE06": -6.57, "screened hybrid": -7.85, "r²SCAN+rVV10": -6.04, "rev-vdW-DF2": -5.97, "r²SCAN+rVV10 with spin–orbit coupling": -6.04}, "static_screening_length_in_r²SCAN+rVV10_Å": 8.6, "formation_energy_eV_per_formula_unit": {"HSE06": -2.67, "r²SCAN+rVV10": -2.69, "rev-vdW-DF2": -2.55}}, "formation_energy_when_neutral_eV": {"caution": "Some of these results are doubtful; see the notes after them.", "from hcp Zr and α-B": {"HSE06": 4.16, "r²SCAN+rVV10": 4.08, "rev-vdW-DF2": 4.15}, "on the two limits": "They are lower bounds, since a guest's own compounds with the host's elements may form first, which can raise them by several eV.", "B-rich, with Zr from hcp Zr": {"HSE06": 4.16, "r²SCAN+rVV10": 4.08, "rev-vdW-DF2": 4.15}, "N-rich, with Zr from hcp Zr": {"HSE06": 1.49, "r²SCAN+rVV10": 1.39, "rev-vdW-DF2": 1.6}, "notes_on_the_results": {"caution": ["The defect bends or strains the whole cell, so its energies depend on the cell's size, and a substrate would change them."]}}, "charge_with_the_Fermi_level_at_mid_gap": {"HSE06": "0", "screened hybrid": "0", "r²SCAN+rVV10": "0", "rev-vdW-DF2": "0"}, "charges_stable_within_the_gap": {"HSE06": [1, 0, -1], "screened hybrid": [1, 0, -1]}, "charge_transition_levels": [{"transition": "(+1/0)", "from_the_vacuum_eV": {"HSE06": -4.5, "screened hybrid": -4.66, "r²SCAN+rVV10": -4.49, "rev-vdW-DF2": -4.51, "r²SCAN+rVV10 with spin–orbit coupling": -4.49}, "above_the_valence_band_eV": {"HSE06": 2.07, "screened hybrid": 3.19, "r²SCAN+rVV10": 1.55, "rev-vdW-DF2": 1.47, "r²SCAN+rVV10 with spin–orbit coupling": 1.55}, "below_the_conduction_band_eV": {"HSE06": 3.6, "screened hybrid": 4.53, "r²SCAN+rVV10": 3.65, "rev-vdW-DF2": 2.9, "r²SCAN+rVV10 with spin–orbit coupling": 3.66}}, {"transition": "(0/-1)", "caution": "Some of these results are doubtful; see the notes after them.", "from_the_vacuum_eV": {"HSE06": -1.2, "screened hybrid": -1.26, "r²SCAN+rVV10": -1.21, "r²SCAN+rVV10 with spin–orbit coupling": -1.21}, "above_the_valence_band_eV": {"HSE06": 5.37, "screened hybrid": 6.58, "r²SCAN+rVV10": 4.83, "r²SCAN+rVV10 with spin–orbit coupling": 4.83}, "below_the_conduction_band_eV": {"HSE06": 0.3, "screened hybrid": 1.14, "r²SCAN+rVV10": 0.37, "r²SCAN+rVV10 with spin–orbit coupling": 0.37}, "notes_on_the_results": {"caution": ["In HSE06, the screened hybrid, r²SCAN+rVV10 and r²SCAN+rVV10 with spin–orbit coupling electrons reach far into the cell's vacuum, so that state may not be bound."]}}], "agreement_of_the_methods": "HSE06, r²SCAN+rVV10 and rev-vdW-DF2 agree on the sign of the formation energy from the elements, and span 0.08 eV, or 2% of the largest. HSE06, screened hybrid, r²SCAN+rVV10 and rev-vdW-DF2 agree on its charge at mid-gap. From the vacuum, the 4 functionals' (+1/0) levels span 0.17 eV, or 3% of HSE06's gap. From the vacuum, the 3 functionals' (0/-1) levels span 0.06 eV, or 1% of HSE06's gap.", "states": [{"charge": 1, "method": "HSE06", "net_spin_μB": 0, "structure": "One Zr lies 1.30 Å along the normal from a site of B, with 3 N at 1.94 Å and 6 B at 2.93 Å. The sheet bends by 0.9 Å across the cell.", "Bader_charges_e": ["Zr +2.26"], "one_electron_levels_in_the_gap_eV": {"HSE06": ["2.77: empty, 84% on Zr, 12% on N", "3.55 (×2): empty, 67% on Zr, 22% on N, 11% on B", "4.47 (×3): empty, 51% on Zr, 30% on N, 18% on B", "5.56: empty, 75% on B, 24% on N"], "r²SCAN+rVV10 with spin–orbit coupling": ["2.27 (×2): empty", "2.68 (×2): empty", "2.72 (×2): empty", "3.72 (×2): empty", "3.78 (×2): empty", "3.84 (×2): empty", "4.80 (×2): empty", "5.03 (×4): empty", "5.16 (×2): empty"]}, "charge_correction_eV": 1.02, "nearest_atoms": ["Zr 0.00 0.00 2.13", "N 0.00 1.63 1.08", "N 1.41 -0.82 1.08", "N -1.41 -0.82 1.08", "B 1.29 -2.22 0.71", "B 2.57 -0.01 0.71", "B -1.30 -2.22 0.71", "B -1.28 2.23 0.72", "B 1.28 2.23 0.72", "B -2.57 -0.01 0.72", "N 0.00 -2.89 0.67", "N 2.50 1.45 0.68", "N -2.50 1.45 0.69"]}, {"charge": 0, "method": "HSE06", "net_spin_μB": 1, "structure": "One Zr lies 1.35 Å along the normal from a site of B, with 3 N at 1.99 Å and 6 B at 2.95 Å. The sheet bends by 1.0 Å across the cell.", "largest_moments_μB": ["Zr 0.93"], "Bader_charges_e": ["Zr +1.73"], "one_electron_levels_in_the_gap_eV": {"HSE06": ["3.14: up, filled, 85% on Zr, 11% on N", "4.99 (×2): up, empty, 65% on Zr, 20% on N, 15% on B", "5.45: up, empty, 36% on Zr, 34% on N, 30% on B", "5.58 (×2): up, empty, 42% on Zr, 32% on N, 26% on B", "5.18 (×2): down, empty, 62% on Zr, 20% on N, 18% on B", "5.32: down, empty, 57% on Zr, 26% on N, 17% on B"], "r²SCAN+rVV10 with spin–orbit coupling": ["2.91: filled", "4.03: empty", "4.08: empty", "4.24: empty", "4.30: empty", "4.58: empty", "4.69: empty", "4.79: empty", "4.83: empty", "5.06: empty", "5.12: empty", "5.16: empty"]}, "nearest_atoms": ["Zr 0.00 0.00 2.23", "N 0.00 1.66 1.14", "N 1.45 -0.83 1.16", "N -1.45 -0.83 1.16", "B -1.26 2.23 0.75", "B 1.26 2.23 0.75", "B 2.57 -0.03 0.76", "B -2.57 -0.03 0.76", "B 1.30 -2.21 0.78", "B -1.30 -2.21 0.78", "N 2.50 1.44 0.70", "N -2.50 1.44 0.70", "N 0.00 -2.89 0.73"]}, {"charge": -1, "method": "HSE06", "net_spin_μB": 2, "structure": "One Zr lies 1.55 Å along the normal from a site of B, with 3 N at 2.08 Å and 6 B at 3.02 (×4) and 3.04 (×2) Å. The sheet bends by 1.0 Å across the cell.", "largest_moments_μB": ["Zr 1.72"], "Bader_charges_e": ["Zr +1.18"], "one_electron_levels_in_the_gap_eV": {"HSE06": ["0.18: up, filled, 85% on N, 11% on B", "0.60 (×2): up, filled, 80% on N, 15% on B", "4.29: up, filled, 84% on Zr, 11% on N, 5% on B", "4.43: up, filled, 73% on Zr, 17% on N, 9% on B", "0.21: down, filled, 86% on N, 11% on B", "0.62: down, filled, 81% on N, 15% on B", "0.65: down, filled, 82% on N, 16% on B"], "r²SCAN+rVV10 with spin–orbit coupling": ["0.19 (×2): filled", "0.59 (×2): filled", "0.62: filled", "0.68: filled", "3.91: filled", "4.34: filled", "5.01: empty", "5.18: empty"]}, "charge_correction_eV": 1.03, "nearest_atoms": ["Zr 0.00 0.01 2.41", "N -1.41 -0.83 1.13", "N 1.40 -0.83 1.13", "N -0.01 1.63 1.13", "B -2.52 -0.04 0.76", "B 2.52 -0.04 0.76", "B 1.24 2.20 0.75", "B -1.29 -2.19 0.76", "B -1.25 2.20 0.75", "B 1.29 -2.19 0.76", "N 2.49 1.44 0.70", "N -2.50 1.44 0.70", "N 0.00 -2.90 0.70"]}], "run_times": ["r²SCAN+rVV10 single point in our DFT code (50 atoms): 9 s on 4 vCPUs (AMD EPYC).", "r²SCAN+rVV10 rough relaxations of the search, up to eight in turn, in our DFT code, 13 runs (50 atoms): 77 to 7,822 s each on 4 vCPUs (AMD EPYC, Intel Xeon).", "relaxations with a learned potential, and not DFT (50 atoms): 5 s on one shared H100.", "relaxations with the learned potential PET-MAD, and not DFT (50 atoms): 145 s on 16 vCPUs (AMD EPYC).", "r²SCAN+rVV10 single point in our DFT code, 5 runs (162 atoms): 28 to 199 s each on 16 vCPUs (AMD EPYC, AMD EPYC 9755).", "r²SCAN+rVV10 relaxation in our DFT code, 7 runs (162 atoms): 195 to 7,479 s each on 16 vCPUs (AMD EPYC, AMD EPYC 9755, Intel Xeon).", "HSE06 single point in our DFT code (162 atoms): 16 s on one H200.", "HSE06 relaxation in our DFT code, 4 runs (162 atoms): 26 to 88 s each on one H100.", "HSE06 search for a lower electronic state in our DFT code, 3 runs (162 atoms): 35 to 110 s each on one H100.", "r²SCAN+rVV10 search for a lower electronic state in our DFT code, 3 runs (162 atoms): 373 to 603 s each on 16 vCPUs (Intel Xeon).", "screened hybrid single point in our DFT code (162 atoms): 33 s on one H200.", "screened hybrid single point with a search for a lower electronic state in our DFT code, 3 runs (162 atoms): 37 to 229 s each on one H100.", "rev-vdW-DF2 single point in our DFT code (162 atoms): 27 s on 16 vCPUs (AMD EPYC).", "rev-vdW-DF2 relaxation with a search for a lower electronic state in our DFT code, 3 runs (162 atoms): 199 to 1,081 s each on 16 vCPUs (AMD EPYC 9755, Intel Xeon).", "r²SCAN+rVV10 spin–orbit single point in our DFT code (162 atoms): 14 s on one H200.", "r²SCAN+rVV10 spin–orbit single point with a search for a lower electronic state in our DFT code, 3 runs (162 atoms): 15 to 63 s each on one H100."]}